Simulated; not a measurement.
{"formula": "Sr2ZrSnO6", "space_group": "Fm-3m", "property": "electronic permittivity and Born charges", "method": {"name": "HSE06 perturbation theory, with the ions held, on the structure from r²SCAN", "program": "dft", "known_error": "In our tests of HSE06 on 19 crystals without moments, the electronic permittivity was typically 2% from the measured one, and at worst 35% too low."}, "notes": ["The indices and the reflectance, at normal incidence, hold well below the gap and above the vibrations, and the polarisability is by Clausius and Mossotti's relation.", "Tensors have x along a and y in the plane of a and b, and a Born tensor is that of the atom at its site's listed position, with a row for each direction of the field.", "The values leave out spin–orbit coupling.", "The remaining notes are on the crystal's structure and ground state.", "The gap in r²SCAN is typically 20 to 30% too narrow, by our tests."], "caution": "Some of these results are doubtful; see the notes after them.", "structure": {"cell": {"a": 8.204}, "sites": [["Sr", "8c", 0.25, 0.25, 0.25], ["Zr", "4a", 0, 0, 0], ["Sn", "4b", 0.5, 0.5, 0.5], ["O", "24e", 0.2518, 0, 0]], "relaxed_in": "r²SCAN", "starting_structure": "a calculated one from the Materials Project"}, "values": {"electronic_permittivity": 3.79, "refractive_index": 1.95, "principal_refractive_indices": [1.948, 1.948, 1.948], "birefringence": 0.0, "reflectance_below_the_gap": 0.103, "electronic_polarisability_Å3_per_formula_unit": 15.9, "electronic_permittivity_tensor": [[3.79, 0, 0], [0, 3.79, 0], [0, 0, 3.79]], "born_charges_e": [{"site": "Sr", "mean": 2.56}, {"site": "Zr", "mean": 5.39}, {"site": "Sn", "mean": 4.6}, {"site": "O", "mean": -2.52, "tensor": [[-3.84, 0, 0], [0, -1.86, 0], [0, 0, -1.86]]}]}, "ground_state": {"method": "r²SCAN", "program": "dft", "energy_above_hull_meV_per_atom": 33, "magnetic_order": "none"}, "notes_on_the_results": {"notes": ["The structure's stability wasn't tested in HSE06. In r²SCAN a vibration at Γ is imaginary, at 162i cm⁻¹.", "The remaining notes are on the crystal's structure and ground state.", "The crystal lies 33 meV per atom above another structure of this formula, one from Alexandria in space group P2_1/c."]}, "run_times": {"this_property": ["HSE06 single point (10 atoms, 16 k-points): 9 s on 16 vCPUs (Intel Xeon).", "HSE06 DFPT permittivity and Born charges with their ground state (10 atoms, 16 k-points, further k-points of its own for the field's response): 45 s on 16 vCPUs (Intel Xeon).", "Together these used 14 vCPU-minutes."]}}